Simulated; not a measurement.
{"material": "Pnma Pt₂Ge₃(001) on R-3m As(0001)", "family": "joints between two conductors", "design": {"substrate": "As", "film": "Pt2Ge3", "fit": 1}, "method": "One abrupt interface between two stoichiometric slabs in vacuum, at 0 K, with the film strained to the substrate. Indices are on the axes of each space group's standard setting. Each crystal was relaxed beforehand in r²SCAN+rVV10 in VASP. The learned potential PET-MAD ranked its faces and endings, and with D3 chose the arrangement, and but for magnetic metals and some other magnets set the film's thinning and inner displacements and each slab's far face, which DFT holds as they are. r²SCAN+rVV10 in our DFT code (PAW, 480 eV, dipole correction) relaxed up to 6 Å on each side of the interface, and the same atoms of each slab alone, for up to three pairs of endings. The values are those of the pair with the highest work of separation less the cost of its two cuts, which is the potential's less what the bare slabs gain in DFT.", "check_against_measurements": {"summary": "The works were compared with published values for 30 pairs. The 6 pairs of solid elements, whose values rest on estimated surface energies, were 0.27 J/m² off (root mean square), but the 24 of a metal on a carbide, nitride or boride, mostly measured as liquid drops and then raised by 28% (the median by which the solid metals' calculated surface energies exceed their liquids' measured surface tensions), were 1.3 J/m² too high on average, and their differences hardly beat predicting none (1.15 against 1.26 J/m²). The work functions of 41 faces, nearly all of elements, were 0.31 eV off, and 0.11 eV too low on average. Works between other compounds, and the distance, are unchecked. About a fifth of the library was added after this comparison: most of its magnets, ordered alloys and semimetals, every crystal of over 24 atoms, and those with Pr, Nd or a noble gas.", "properties": {"work of separation": {"bar": "missed, with an error in a change of 1.18 J/m², against a bar of 0.45 and 1.44 for predicting no change", "least_change_taken_as_resolved": "1.45 J/m²"}, "contact potential": {"bar": "missed, with an error in a change of 0.41 eV, against a bar of 0.30 and 0.82 for predicting no change", "least_change_taken_as_resolved": "0.45 eV"}}}, "warnings": ["Nothing tests how far the two crystals would react in time, or whether this interface could be grown. Other faces, endings or oxygen contents can give very different values."], "caution": "Some of these results are doubtful; see the notes after them.", "substrate": {"formula": "As", "space_group": "R-3m", "lattice_lengths_A": [3.765, 3.765, 10.711], "face": "(0001)", "cells_in_the_ending": 1, "outer_planes_before_relaxing": "As, As at 1.3 Å", "bare_work_function_eV": 4.43}, "film": {"formula": "Pt2Ge3", "space_group": "Pnma", "lattice_lengths_A": [16.372, 3.434, 6.205], "face": "(001)", "cells_in_the_ending": 1, "outer_planes_before_relaxing": "Ge₂, PtGe at 0.7 Å, Pt at 0.9 Å, Pt₂ at 1.5 Å", "on_the_relaxed_bare_face": "each element's outermost atom lies at a depth of 0.0 Å for Ge and 1.2 Å for Pt", "note": "The lattice lengths are the unstrained crystal's, and the bare levels the strained film's.", "bare_work_function_eV": 4.73}, "fit": "3 cells of Pt₂Ge₃(001) on 13 of As(0001), with [010] along [41-50], in 159.6 Å² and 224 atoms; the film is strained by −1.8% and −3.6% in the plane and +2.1% along its normal", "values": {"work_of_separation_J_per_m2": 0.83, "shortest_distance_across_A": 2.46, "contact_potential_eV": 0.3}, "standard_errors": {}, "definitions": {"work_of_separation_J_per_m2": "The energy to part the interface into two relaxed slabs, with the film still strained.", "shortest_distance_across_A": "The shortest distance between an atom of the substrate and one of the film.", "contact_potential_eV": "The film's work function less the substrate's, on the bare faces that join."}, "search": ["the learned potential PET-MAD, with D3's dispersion, relaxed 32 placings of 2 pairs of endings, and has a work of separation of 0.90 J/m² for this one", "As ends, before relaxing and in one cell of its face, in As, As at 1.3 Å", "Pt₂Ge₃ ends, before relaxing and in one cell of its face, in Ge₂, PtGe at 0.7 Å, Pt at 0.9 Å, Pt₂ at 1.5 Å"], "other_endings": [], "bonding": "shortest distance across 2.46 Å (Ge–As, the film's atom first); contacts within 1.17 times their covalent radii and 0.7 Å of both atoms' shortest: Ge–As 5.6 per nm² at 2.46–2.78 Å, Pt–As 4.4 per nm² at 2.54–2.74 Å", "structure": {"cell_A": [[-1.883, 9.783, 0.0], [-15.061, -6.522, 0.0], [0.0, 0.0, 40.32]], "symbols": "As As As As As As As As As As As As As As As As As As As As As As As As As As As As As As As As As As As As As As As As As As As As As As As As As As As As As As As As As As As As As As As As As As As As As As As As As As As As As As As As As As As As As As As As As As As As As As As As As As As As As As As As Ge Ge Ge Pt Pt Pt Pt Ge Ge Ge Ge Ge Ge Pt Pt Pt Pt Ge Ge Ge Ge Ge Ge Pt Pt Pt Pt Ge Ge Ge Ge Ge Ge Pt Pt Pt Pt Ge Ge Ge Ge Ge Ge Pt Pt Pt Pt Ge Ge Ge Ge Ge Ge Pt Pt Pt Pt Ge Ge Ge Ge Ge Ge Pt Pt Pt Pt Ge Ge Ge Ge Ge Ge Pt Pt Pt Pt Ge Ge Ge Ge Ge Ge Pt Pt Pt Pt Ge Ge Ge Ge Ge Ge Pt Pt Pt Pt Ge Ge Ge Ge Ge Ge Pt Pt Pt Pt Ge Ge Ge Ge Ge Ge Pt Pt Pt Pt Ge Ge Ge", "substrate_atoms": 104, "positions_from_the_learned_potential_A": [[-9.41, -3.26, 7.29], [-11.29, -2.17, 8.58], [-13.18, -1.09, 10.88], [-9.41, -3.26, 12.16], [-11.3, -2.17, 14.45], [-13.18, -1.09, 15.75], [-9.17, -2.97, 18.46], [-11.07, -2.09, 19.76], [-11.29, 0.0, 7.29], [-13.17, 1.09, 8.58], [-15.06, 2.17, 10.88], [-11.3, 0.0, 12.16], [-13.18, 1.09, 14.45], [-15.06, 2.18, 15.74], [-10.89, 0.08, 18.57], [-12.36, 1.44, 20.0], [-7.53, 6.52, 7.29], [-7.53, -2.17, 8.58], [-9.41, -1.09, 10.88], [-7.53, 6.52, 12.16], [-7.53, -2.17, 14.45], [-9.41, -1.09, 15.74], [-7.55, 6.45, 18.28], [-7.15, -2.29, 20.04], [-7.53, 0.0, 7.29], [-9.41, 1.09, 8.58], [-11.3, 2.17, 10.88], [-7.53, 0.0, 12.16], [-9.41, 1.09, 14.45], [-11.28, 2.17, 15.74], [-7.33, -0.28, 18.4], [-8.94, 1.01, 19.8], [-9.41, 3.26, 7.29], [-11.29, 4.35, 8.58], [-11.3, -4.35, 10.88], [-9.41, 3.26, 12.16], [-11.3, 4.35, 14.45], [-11.28, -4.35, 15.75], [-9.23, 3.19, 18.43], [-11.15, 4.58, 19.44], [-3.76, 0.0, 7.29], [-5.64, 1.09, 8.58], [-7.53, 2.17, 10.88], [-3.77, 0.0, 12.16], [-5.65, 1.09, 14.45], [-7.55, 2.15, 15.75], [-3.66, 0.27, 18.06], [-5.61, 1.18, 19.34], [-5.64, 3.26, 7.29], [-7.53, 4.35, 8.58], [-9.41, 5.44, 10.88], [-5.65, 3.26, 12.16], [-7.53, 4.35, 14.45], [-9.42, 5.41, 15.75], [-5.66, 3.36, 18.02], [-7.36, 4.32, 19.58], [-15.06, -6.52, 7.29], [-1.88, 1.09, 8.58], [-3.76, 2.17, 10.88], [-0.0, 0.0, 12.16], [-1.88, 1.09, 14.45], [-3.75, 2.11, 15.76], [-0.14, 0.08, 17.99], [-1.79, 1.29, 19.5], [-1.88, 3.26, 7.29], [-3.76, 4.35, 8.58], [-5.65, 5.44, 10.88], [-1.88, 3.26, 12.16], [-3.77, 4.35, 14.45], [-5.64, 5.44, 15.76], [-1.94, 3.25, 17.98], [-3.76, 4.42, 19.25], [-3.76, 6.52, 7.29], [-5.64, 7.61, 8.58], [-5.65, -1.09, 10.88], [-3.77, 6.52, 12.16], [-5.65, 7.61, 14.45], [-5.62, -1.08, 15.75], [-3.76, 6.68, 17.81], [-5.56, 7.61, 19.2], [-13.17, 3.26, 7.29], [-13.17, -5.43, 8.58], [-15.06, -4.35, 10.88], [-13.18, 3.26, 12.16], [-13.18, -5.43, 14.45], [-15.0, -4.3, 15.8], [-12.86, 3.2, 18.3], [-13.16, -5.4, 18.96], [-13.17, -3.26, 7.29], [-15.06, -2.17, 8.58], [-1.88, 5.44, 10.88], [-13.18, -3.26, 12.16], [-15.06, -2.17, 14.45], [-1.87, 5.45, 15.74], [-13.15, -3.18, 17.77], [-15.04, -2.13, 18.98], [-15.06, 0.0, 7.29], [-1.88, 7.61, 8.58], [-3.76, 8.7, 10.88], [-15.06, 0.0, 12.16], [-1.88, 7.61, 14.45], [-3.78, 8.67, 15.76], [-15.16, 0.38, 18.7], [-2.26, 7.84, 19.47], [-13.04, -0.46, 33.03], [-7.75, 0.65, 32.89], [-2.5, 5.09, 32.4], [-5.87, -0.67, 32.1], [-11.0, -1.72, 31.99], [-3.73, 3.16, 31.56], [-13.67, -2.3, 31.42], [-9.66, 0.23, 31.37], [-15.7, -1.0, 30.87], [-5.6, 4.47, 30.61], [-6.92, -0.89, 29.91], [-11.84, -1.93, 29.72], [-2.82, 3.38, 29.31], [-13.84, -0.63, 28.99], [-8.79, 0.42, 28.96], [-1.55, 5.32, 28.44], [-6.61, 4.27, 28.34], [-10.04, -1.52, 28.1], [-4.62, 2.97, 27.63], [-14.74, -2.52, 27.46], [-12.84, -0.42, 26.77], [-7.94, 0.66, 26.59], [-2.53, 5.16, 26.16], [-5.96, -0.56, 25.8], [-10.94, -1.71, 25.78], [-3.68, 3.19, 25.26], [-13.79, -2.32, 25.24], [-9.67, 0.24, 24.87], [-15.76, -0.97, 24.59], [-5.58, 4.49, 24.33], [-7.0, -0.72, 23.46], [-11.78, -1.92, 23.44], [-2.53, 3.48, 22.99], [-13.84, -0.81, 22.79], [-8.88, 0.65, 22.44], [-1.56, 5.69, 22.27], [-6.57, 4.26, 22.02], [-9.99, -1.47, 21.91], [-4.38, 3.24, 21.46], [-15.05, -2.54, 21.42], [-12.41, -3.72, 33.03], [-7.13, -2.61, 32.89], [-1.88, 1.83, 32.4], [-7.13, 5.85, 32.1], [-12.25, 4.8, 31.99], [-3.1, -0.1, 31.56], [-13.04, -5.56, 31.42], [-9.03, -3.03, 31.37], [-15.07, -4.26, 30.87], [-4.98, 1.21, 30.61], [-8.17, 5.63, 29.91], [-13.1, 4.6, 29.72], [-2.19, 0.11, 29.31], [-13.21, -3.89, 28.99], [-8.17, -2.84, 28.96], [-0.92, 2.06, 28.44], [-5.98, 1.01, 28.34], [-11.29, 5.0, 28.1], [-3.99, -0.29, 27.63], [-14.12, -5.78, 27.46], [-12.22, -3.68, 26.77], [-7.25, -2.58, 26.59], [-1.86, 1.8, 26.13], [-7.19, 5.79, 25.89], [-12.22, 4.82, 25.76], [-3.1, -0.2, 25.29], [-13.12, -5.59, 25.2], [-9.04, -3.02, 24.94], [-15.13, -4.34, 24.47], [-4.88, 1.25, 24.26], [-8.21, 5.53, 23.64], [-13.22, 4.61, 23.37], [-2.2, -0.09, 22.96], [-13.29, -3.73, 22.78], [-8.17, -2.86, 22.64], [-0.89, 1.75, 22.08], [-5.78, 1.28, 21.91], [-11.25, 4.93, 21.95], [-4.13, -0.47, 21.53], [-13.71, -5.66, 21.34], [-13.67, 2.8, 33.03], [-8.38, 3.91, 32.89], [-3.13, 8.35, 32.4], [-6.5, 2.59, 32.1], [-11.62, 1.54, 31.99], [-4.35, 6.42, 31.56], [-14.3, 0.96, 31.42], [-10.28, 3.49, 31.37], [-16.33, 2.26, 30.87], [-6.23, 7.73, 30.61], [-7.55, 2.37, 29.91], [-12.47, 1.34, 29.72], [-3.44, 6.64, 29.31], [-14.47, 2.63, 28.99], [-9.42, 3.68, 28.96], [-2.18, 8.58, 28.44], [-5.35, -2.25, 28.34], [-10.67, 1.74, 28.1], [-5.25, 6.23, 27.63], [-15.37, 0.74, 27.46], [-13.47, 2.84, 26.77], [-8.51, 3.83, 26.61], [-3.04, 8.37, 26.14], [-6.5, 2.55, 25.85], [-11.58, 1.49, 25.82], [-4.41, 6.51, 25.28], [-14.39, 0.98, 25.23], [-10.34, 3.45, 25.03], [-16.38, 2.26, 24.45], [-6.41, 7.7, 24.39], [-7.41, 2.38, 23.56], [-12.53, 1.18, 23.53], [-3.58, 6.77, 22.94], [-14.47, 2.54, 22.76], [-9.38, 3.57, 22.79], [-2.08, 8.55, 22.08], [-5.51, -2.33, 22.15], [-10.94, 1.94, 21.95], [-5.36, 6.3, 21.38], [-14.64, 0.72, 21.1]], "relaxed_positions_A": [[-9.41, -3.26, 7.29], [-11.29, -2.17, 8.58], [-13.18, -1.09, 10.88], [-9.41, -3.26, 12.16], [-11.3, -2.17, 14.45], [-13.18, -1.09, 15.73], [-9.16, -3.01, 18.35], [-11.07, -2.13, 19.63], [-11.29, 0.0, 7.29], [-13.17, 1.09, 8.58], [-15.06, 2.17, 10.88], [-11.3, 0.0, 12.16], [-13.18, 1.09, 14.45], [-15.06, 2.18, 15.73], [-10.91, 0.06, 18.5], [-12.42, 1.39, 19.97], [-7.53, 6.52, 7.29], [-7.53, -2.17, 8.58], [-9.41, -1.09, 10.88], [-7.53, 6.52, 12.16], [-7.53, -2.17, 14.45], [-9.41, -1.08, 15.74], [-7.57, 6.4, 18.31], [-7.15, -2.35, 20.1], [-7.53, 0.0, 7.29], [-9.41, 1.09, 8.58], [-11.3, 2.17, 10.88], [-7.53, 0.0, 12.16], [-9.41, 1.09, 14.45], [-11.29, 2.19, 15.73], [-7.36, -0.37, 18.48], [-9.0, 0.97, 19.79], [-9.41, 3.26, 7.29], [-11.29, 4.35, 8.58], [-11.3, -4.35, 10.88], [-9.41, 3.26, 12.16], [-11.3, 4.35, 14.45], [-11.3, -4.34, 15.75], [-9.27, 3.18, 18.37], [-11.21, 4.53, 19.34], [-3.76, 0.0, 7.29], [-5.64, 1.09, 8.58], [-7.53, 2.17, 10.88], [-3.77, 0.0, 12.16], [-5.65, 1.09, 14.45], [-7.55, 2.16, 15.74], [-3.72, 0.2, 18.11], [-5.64, 1.12, 19.39], [-5.64, 3.26, 7.29], [-7.53, 4.35, 8.58], [-9.41, 5.44, 10.88], [-5.65, 3.26, 12.16], [-7.53, 4.35, 14.45], [-9.43, 5.42, 15.74], [-5.67, 3.3, 18.07], [-7.39, 4.28, 19.59], [-15.06, -6.52, 7.29], [-1.88, 1.09, 8.58], [-3.76, 2.17, 10.88], [0.0, 0.0, 12.16], [-1.88, 1.09, 14.45], [-3.75, 2.13, 15.74], [-0.21, 0.11, 18.02], [-1.81, 1.31, 19.57], [-1.88, 3.26, 7.29], [-3.76, 4.35, 8.58], [-5.65, 5.44, 10.88], [-1.88, 3.26, 12.16], [-3.77, 4.35, 14.45], [-5.65, 5.44, 15.74], [-1.95, 3.28, 18.03], [-3.8, 4.42, 19.29], [-3.76, 6.52, 7.29], [-5.64, 7.61, 8.58], [-5.65, -1.09, 10.88], [-3.77, 6.52, 12.16], [-5.65, 7.61, 14.45], [-5.63, -1.07, 15.74], [-3.75, 6.64, 17.8], [-5.56, 7.57, 19.16], [-13.17, 3.26, 7.29], [-13.17, -5.43, 8.58], [-15.06, -4.35, 10.88], [-13.18, 3.26, 12.16], [-13.18, -5.43, 14.45], [-15.01, -4.31, 15.79], [-12.9, 3.12, 18.22], [-13.18, -5.46, 18.96], [-13.17, -3.26, 7.29], [-15.06, -2.17, 8.58], [-1.88, 5.44, 10.88], [-13.18, -3.26, 12.16], [-15.06, -2.17, 14.45], [-1.88, 5.44, 15.73], [-13.14, -3.24, 17.83], [-15.05, -2.09, 18.99], [-15.06, 0.0, 7.29], [-1.88, 7.61, 8.58], [-3.76, 8.7, 10.88], [-15.06, 0.0, 12.16], [-1.88, 7.61, 14.45], [-3.78, 8.68, 15.74], [-15.13, 0.4, 18.73], [-2.26, 7.84, 19.43], [-13.08, -0.47, 33.02], [-7.79, 0.65, 32.88], [-2.54, 5.08, 32.39], [-5.91, -0.68, 32.09], [-11.03, -1.73, 31.98], [-3.76, 3.15, 31.55], [-13.71, -2.31, 31.4], [-9.69, 0.22, 31.36], [-15.74, -1.01, 30.86], [-5.64, 4.46, 30.59], [-6.96, -0.9, 29.9], [-11.88, -1.93, 29.7], [-2.85, 3.37, 29.29], [-13.88, -0.64, 28.98], [-8.83, 0.41, 28.95], [-1.59, 5.31, 28.43], [-6.64, 4.26, 28.33], [-10.08, -1.53, 28.08], [-4.66, 2.96, 27.62], [-14.78, -2.53, 27.45], [-12.88, -0.43, 26.75], [-7.99, 0.64, 26.57], [-2.56, 5.15, 26.17], [-5.99, -0.57, 25.79], [-10.98, -1.74, 25.76], [-3.72, 3.19, 25.26], [-13.82, -2.34, 25.23], [-9.73, 0.23, 24.85], [-15.79, -1.0, 24.59], [-5.64, 4.48, 24.33], [-7.02, -0.75, 23.43], [-11.79, -1.93, 23.41], [-2.56, 3.47, 23.02], [-13.86, -0.81, 22.79], [-8.91, 0.62, 22.44], [-1.59, 5.66, 22.28], [-6.61, 4.29, 22.01], [-10.0, -1.5, 21.83], [-4.43, 3.22, 21.5], [-15.05, -2.53, 21.41], [-12.45, -3.73, 33.02], [-7.16, -2.62, 32.88], [-1.91, 1.82, 32.39], [-7.17, 5.84, 32.09], [-12.29, 4.79, 31.98], [-3.14, -0.11, 31.55], [-13.08, -5.57, 31.4], [-9.07, -3.04, 31.36], [-15.11, -4.27, 30.86], [-5.01, 1.2, 30.59], [-8.21, 5.62, 29.9], [-13.13, 4.59, 29.7], [-2.23, 0.11, 29.29], [-13.25, -3.9, 28.98], [-8.2, -2.85, 28.95], [-0.96, 2.05, 28.43], [-6.02, 1.0, 28.33], [-11.33, 5.0, 28.08], [-4.03, -0.3, 27.62], [-14.15, -5.79, 27.45], [-12.25, -3.69, 26.75], [-7.29, -2.59, 26.58], [-1.9, 1.8, 26.13], [-7.22, 5.79, 25.91], [-12.27, 4.83, 25.74], [-3.13, -0.16, 25.27], [-13.16, -5.58, 25.18], [-9.06, -3.03, 24.91], [-15.17, -4.32, 24.46], [-4.95, 1.26, 24.28], [-8.23, 5.54, 23.67], [-13.24, 4.64, 23.34], [-2.19, -0.08, 22.95], [-13.33, -3.72, 22.76], [-8.19, -2.91, 22.57], [-0.94, 1.77, 22.0], [-5.84, 1.27, 21.95], [-11.33, 4.94, 21.86], [-4.19, -0.48, 21.61], [-13.73, -5.66, 21.35], [-13.7, 2.79, 33.02], [-8.42, 3.91, 32.88], [-3.17, 8.34, 32.39], [-6.54, 2.58, 32.09], [-11.66, 1.53, 31.98], [-4.39, 6.41, 31.55], [-14.33, 0.95, 31.4], [-10.32, 3.48, 31.36], [-16.37, 2.25, 30.86], [-6.27, 7.72, 30.59], [-7.58, 2.36, 29.9], [-12.51, 1.33, 29.7], [-3.48, 6.63, 29.29], [-14.51, 2.63, 28.98], [-9.46, 3.67, 28.95], [-2.22, 8.57, 28.43], [-5.39, -2.26, 28.33], [-10.7, 1.74, 28.08], [-5.28, 6.22, 27.62], [-15.41, 0.74, 27.45], [-13.51, 2.83, 26.75], [-8.56, 3.83, 26.61], [-3.1, 8.37, 26.12], [-6.55, 2.55, 25.85], [-11.63, 1.49, 25.8], [-4.44, 6.49, 25.27], [-14.42, 0.94, 25.21], [-10.39, 3.46, 25.02], [-16.39, 2.24, 24.44], [-6.44, 7.7, 24.4], [-7.51, 2.4, 23.56], [-12.52, 1.16, 23.48], [-3.6, 6.77, 22.95], [-14.46, 2.56, 22.78], [-9.46, 3.64, 22.78], [-2.07, 8.53, 22.02], [-5.53, -2.39, 22.13], [-10.94, 1.94, 21.89], [-5.35, 6.28, 21.35], [-14.82, 0.72, 21.18]], "largest_force_eV_per_A": 0.057}, "notes_on_the_results": {"warnings": ["As has few states at its Fermi level, which its faces, strain or doping can therefore move, and it's calculated without spin–orbit coupling."]}, "run_times": ["structure search with the learned potential PET-MAD and D3 (224 atoms): 622 s on 16 vCPUs (AMD EPYC).", "r²SCAN+rVV10 relaxation of a slab in our DFT code, 3 runs (104 to 224 atoms): 64 to 2,404 s each on 16 vCPUs (AMD EPYC, Intel Xeon).", "r²SCAN+rVV10 single point of a slab in our DFT code, 2 runs (120 to 224 atoms): 141 to 640 s each on 60 vCPUs (AMD EPYC, Intel Xeon).", "r²SCAN+rVV10 single point of a slab in our DFT code (104 atoms): 617 s on 16 vCPUs (Intel Xeon)."]}